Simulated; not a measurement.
{"material": "amorphous Ti₃₉Si₃₇Hf₂₄ oxide", "nominal_atomic_percent": {"Hf": 8.0, "O": 66.67, "Si": 12.33, "Ti": 13.0}, "how_its_cells_were_made": "The learned potential PET-MAD-S 1.6 cooled 6 melts of about 100 atoms (starting temperature 3900 to 4400 K) at 85 to 96 K/ps, with its pressure corrected to DFT's, to 45% of their starting temperature, and then to 300 K in a few ps. VASP, in r²SCAN+rVV10 without spin, then relaxed each glass's atoms and volume at 0 K. Springs kept the hot anions from pairing. So fast a quench leaves more disorder than a real glass has, and the composition may really crystallise or unmix.", "cell": "Number 1 of 6. One cell's values scatter about the glass's.", "atoms_in_the_cell": {"Hf": 8, "O": 66, "Si": 12, "Ti": 13}, "structure": {"method": "A learned potential's quench, last relaxed in r²SCAN+rVV10 by our DFT code.", "cubic_cell_side_angstrom": 10.563, "positions_angstrom": {"Hf": [[2.56, 8.8, 8.62], [5.78, 9.44, 8.34], [3.95, 6.02, 7.08], [8.04, 1.75, 8.68], [10.44, 10.26, 9.97], [6.36, 3.07, 2.79], [8.8, 4.74, 0.44], [3.24, 3.18, 1.47]], "O": [[5.36, 3.74, 1.05], [1.81, 2.95, 8.54], [1.72, 0.06, 9.05], [3.74, 6.06, 4.93], [7.72, 7.0, 1.08], [2.66, 4.88, 0.47], [4.17, 10.21, 9.37], [5.21, 0.03, 6.83], [6.9, 9.71, 3.86], [7.28, 1.81, 4.04], [8.9, 9.25, 0.16], [2.57, 2.8, 5.06], [10.42, 4.19, 9.99], [5.88, 4.13, 4.47], [10.34, 5.85, 6.87], [8.97, 7.69, 7.43], [6.75, 7.98, 9.32], [7.29, 7.3, 4.99], [0.54, 0.17, 1.18], [8.69, 1.91, 6.78], [4.65, 2.27, 9.78], [9.57, 6.63, 10.06], [1.93, 2.01, 2.67], [3.14, 4.76, 2.96], [3.06, 8.01, 0.07], [10.17, 7.82, 1.9], [6.64, 3.19, 7.98], [10.2, 5.32, 2.13], [1.23, 10.47, 3.99], [4.36, 3.91, 6.46], [9.76, 6.92, 4.32], [10.12, 2.71, 1.93], [10.06, 1.73, 9.46], [0.31, 3.32, 6.64], [9.99, 2.2, 4.42], [5.1, 6.58, 0.34], [4.47, 5.0, 8.9], [2.89, 9.49, 2.23], [6.0, 5.81, 6.86], [2.16, 4.99, 6.6], [2.3, 6.61, 8.59], [0.4, 4.68, 4.47], [0.92, 8.38, 7.2], [4.06, 7.27, 2.54], [5.23, 9.29, 1.07], [3.93, 1.1, 1.29], [7.1, 5.34, 9.89], [3.45, 1.52, 7.45], [2.78, 9.59, 6.39], [4.04, 0.37, 4.47], [1.61, 6.91, 3.35], [9.01, 10.27, 8.26], [6.62, 1.01, 1.82], [8.02, 4.16, 2.37], [4.35, 7.93, 7.89], [0.67, 8.41, 9.59], [4.37, 2.62, 3.19], [9.02, 0.2, 2.78], [1.87, 2.29, 0.15], [6.67, 0.44, 9.44], [8.19, 4.73, 5.68], [7.22, 9.29, 6.57], [0.65, 0.91, 6.47], [9.67, 9.54, 5.68], [7.74, 3.04, 10.26], [4.99, 8.62, 5.25]], "Si": [[7.5, 0.47, 3.16], [6.6, 8.73, 5.09], [9.14, 7.76, 0.65], [3.85, 8.47, 1.44], [0.66, 4.78, 6.04], [0.69, 2.86, 9.73], [3.12, 6.34, 3.44], [4.22, 9.99, 5.75], [0.05, 6.68, 2.96], [10.09, 2.03, 6.03], [8.81, 9.27, 7.01], [6.6, 6.83, 10.4]], "Ti": [[3.45, 6.11, 10.1], [8.74, 6.46, 5.72], [5.4, 0.43, 0.44], [0.1, 7.15, 8.33], [6.48, 4.23, 6.33], [3.94, 3.9, 4.51], [9.71, 3.76, 3.27], [5.82, 3.78, 9.73], [3.01, 0.56, 3.0], [2.66, 2.99, 6.82], [3.06, 1.4, 9.19], [0.12, 0.99, 2.69], [0.95, 9.88, 5.71]]}}, "density": {"method": "The volume that VASP's r²SCAN+rVV10 gave after the learned potential's quench.", "known_error": "It was 4% from the measured density (root mean square) in 45 oxide glasses and dense films.", "g_per_cm3": 4.85}, "thermal_conductivity": {"method": "Calculated by the harmonic theory of Allen and Feldman, in r²SCAN+rVV10 without spin, by our plane-wave PAW DFT code. That relaxed the cell's atoms again at its volume, to 0.003 eV/Å, and found its force constants by perturbation theory, at 500 eV and Γ. They were interpolated to 4×4×4 wavevectors, with the long-ranged forces of the Born charges. A mode's diffusivity sums its couplings to the others by the heat flux, and we gave that sum's delta function a Gaussian's standard deviation of 1.3 meV, which is four spacings of the lower half of the modes. The modes have Bose–Einstein statistics, and the structure is frozen at every temperature. Anharmonicity, the long free paths of sound waves, any electrons' heat and a film's interfaces are left out.", "known_error": "It usually reads low, and it failed its check on films. For about 55 bulk oxide glasses at room temperature, it gave a median 0.8 of the measured value, and 0.65 to 1.1 for eight in ten. About a quarter of those were measured as diffusivities, which we multiplied by our own heat capacities. For 19 oxide and nitride films the median was 0.8 too, but that range was 0.5 to 1.6, and it predicted the changes between one laboratory's films no better than assuming none. In–Zn and In–Ga–Zn oxides read 0.45 to 0.75, and no oxide of Hf or Zr could be checked. Other temperatures are nearly unchecked, and the cold values can be much lower still, as Si₃N₄'s was at 100 K.", "at_300_k_w_per_m_k": 0.888, "along_x_y_and_z_at_300_k_w_per_m_k": [0.983, 0.832, 0.851], "by_temperature_w_per_m_k": {"100 K": 0.406, "150 K": 0.586, "200 K": 0.72, "250 K": 0.817, "300 K": 0.888, "400 K": 0.982, "500 K": 1.04, "600 K": 1.07}}, "dielectric_response": {"method": "Perturbation theory in r²SCAN+rVV10 by our DFT code, on a shifted 2×2×2 mesh, with the ions' part from the harmonic modes at Γ. One soft mode can dominate that part in a cell.", "known_error": "These weren't themselves checked against measurements. In 356 oxide cells both constants were a median 2% above those of a method in VASP, whose static constant erred by about 25% against measured oxides. That one was 1.6 to 1.8 times too high for five of nine films with much La or Zr, and only 0.4 to 0.6 of the four highest measured constants, those of Nb₂O₅, SrTa₂O₆, LaLuO₃ and a bismuth borate.", "electronic_dielectric_constant": 4.0, "static_dielectric_constant": 16.3, "mean_born_charges_e": {"Hf": 5.01, "O": -2.21, "Si": 3.75, "Ti": 4.68}}, "run_times": ["r²SCAN+rVV10 relaxation, perturbation theory with a field and Allen–Feldman sums in our DFT code (99 atoms): 512 s on 16 vCPUs (AMD EPYC)."]}